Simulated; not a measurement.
{"series": "N in Si", "what_changes": "the dopant's concentration, and with it the shape of its ordered array", "about": "These values are gathered from the members' own records, and the series may have further members that aren't given here. A pair of members is compared in the methods that have both. The methods disagree on it if two put it in opposite orders, each by more than any stated margin, and it's otherwise too close to tell if one is within that margin. Signs are counted likewise. A percentage is null where the mean size is within the margin. Agreement between methods doesn't show that they're right.", "quantities": [{"quantity": "free electrons for each dopant, with holes negative", "methods_and_checks": ["Plane-wave PAW calculations in VASP 6.6.1 (our patched build) of ordered supercells with the undoped lattice, on r²SCAN's structures (with rVV10 in a layered host), with no spin–orbit coupling. Our own script unfolds their bands onto the host's."], "members": [{"member": "0.463% of the Si sites (2.3×10²⁰ cm⁻³)", "note": "It lowers its site's symmetry to the point group 3m. Another site or form lies close, and the other methods might prefer it. In r²SCAN, TASK and LAK it has a moment. In r²SCAN, TASK and LAK other states lie between the host's edges, so the cell's own gap is narrower.", "r²SCAN": 0.0, "TASK": 0.0, "LAK": 0.0}, {"member": "0.781% of the Si sites (3.9×10²⁰ cm⁻³)", "note": "It lowers its site's symmetry to the point group 3m. Another site or form lies close, and the other methods might prefer it. In r²SCAN, TASK and LAK it has a moment. In TASK a band edge isn't well defined. In r²SCAN and LAK other states lie between the host's edges, so the cell's own gap is narrower.", "r²SCAN": 0.0, "TASK": 0.0, "LAK": 0.0}, {"member": "1.56% of the Si sites (7.7×10²⁰ cm⁻³)", "note": "It lowers its site's symmetry to the point group 3m. Another site or form lies close, and the other methods might prefer it. In HSE06, r²SCAN, TASK and LAK it has a moment. In TASK a band edge isn't well defined. In HSE06, r²SCAN and LAK other states lie between the host's edges, so the cell's own gap is narrower.", "HSE06": 0.0, "r²SCAN": 0.0, "TASK": 0.0, "LAK": 0.0}, {"member": "1.85% of the Si sites (9.2×10²⁰ cm⁻³)", "note": "It lowers its site's symmetry to the point group 3m. Another site or form lies close, and the other methods might prefer it. In HSE06, r²SCAN, TASK and LAK it has a moment. In HSE06, r²SCAN, TASK and LAK other states lie between the host's edges, so the cell's own gap is narrower.", "HSE06": 0.0, "r²SCAN": 0.0, "TASK": 0.0, "LAK": 0.0}, {"member": "3.12% of the Si sites (1.5×10²¹ cm⁻³)", "note": "It lowers its site's symmetry to the point group 3m. Another site or form lies close, and the other methods might prefer it. In HSE06, r²SCAN, TASK and LAK it has a moment. In HSE06, r²SCAN, TASK and LAK other states lie between the host's edges, so the cell's own gap is narrower.", "HSE06": 0.0, "r²SCAN": 0.0, "TASK": 0.0, "LAK": 0.0}], "agreement": {"margin": 0.15, "all methods": {"on_each_member's_sign": {"agree": 0, "disagree": 0, "too_close_to_tell": 5}, "on_each_pair's_order": {"agree": 0, "disagree": 0, "too_close_to_tell": 10}}, "TASK against r²SCAN": {"on_each_member's_sign": {"agree": 0, "disagree": 0, "too_close_to_tell": 5}, "on_each_pair's_order": {"agree": 0, "disagree": 0, "too_close_to_tell": 10}, "mean_difference": 0.0, "mean_absolute_difference_as_percent_of_the_mean_size": null, "mean_absolute_difference_in_changes_between_members_as_percent_of_their_mean_size": null}, "LAK against r²SCAN": {"on_each_member's_sign": {"agree": 0, "disagree": 0, "too_close_to_tell": 5}, "on_each_pair's_order": {"agree": 0, "disagree": 0, "too_close_to_tell": 10}, "mean_difference": 0.0, "mean_absolute_difference_as_percent_of_the_mean_size": null, "mean_absolute_difference_in_changes_between_members_as_percent_of_their_mean_size": null}, "HSE06 against r²SCAN": {"on_each_member's_sign": {"agree": 0, "disagree": 0, "too_close_to_tell": 3}, "on_each_pair's_order": {"agree": 0, "disagree": 0, "too_close_to_tell": 3}, "mean_difference": 0.0, "mean_absolute_difference_as_percent_of_the_mean_size": null, "mean_absolute_difference_in_changes_between_members_as_percent_of_their_mean_size": null}}}, {"quantity": "the gap between the cell's own filled and empty bands, at the undoped lattice, in eV", "methods_and_checks": ["Plane-wave PAW calculations in VASP 6.6.1 (our patched build) of ordered supercells with the undoped lattice, on r²SCAN's structures (with rVV10 in a layered host), with no spin–orbit coupling. Our own script unfolds their bands onto the host's. It's over the k-points that were run, and counts the dopant's own bands. It's negative where they overlap, and isn't given where the carriers are clearly free or a band is partly filled."], "members": [{"member": "0.463% of the Si sites (2.3×10²⁰ cm⁻³)", "note": "It lowers its site's symmetry to the point group 3m. Another site or form lies close, and the other methods might prefer it. In r²SCAN, TASK and LAK it has a moment. In r²SCAN, TASK and LAK other states lie between the host's edges, so the cell's own gap is narrower.", "r²SCAN": 0.578, "TASK": 0.791, "LAK": 0.919}, {"member": "0.781% of the Si sites (3.9×10²⁰ cm⁻³)", "note": "It lowers its site's symmetry to the point group 3m. Another site or form lies close, and the other methods might prefer it. In r²SCAN, TASK and LAK it has a moment. In TASK a band edge isn't well defined. In r²SCAN and LAK other states lie between the host's edges, so the cell's own gap is narrower.", "r²SCAN": 0.409, "TASK": 0.633, "LAK": 0.726}, {"member": "1.56% of the Si sites (7.7×10²⁰ cm⁻³)", "note": "It lowers its site's symmetry to the point group 3m. Another site or form lies close, and the other methods might prefer it. In HSE06, r²SCAN, TASK and LAK it has a moment. In TASK a band edge isn't well defined. In HSE06, r²SCAN and LAK other states lie between the host's edges, so the cell's own gap is narrower.", "HSE06": 0.679, "r²SCAN": 0.344, "TASK": 0.558, "LAK": 0.646}, {"member": "1.85% of the Si sites (9.2×10²⁰ cm⁻³)", "note": "It lowers its site's symmetry to the point group 3m. Another site or form lies close, and the other methods might prefer it. In HSE06, r²SCAN, TASK and LAK it has a moment. In HSE06, r²SCAN, TASK and LAK other states lie between the host's edges, so the cell's own gap is narrower.", "HSE06": 0.225, "r²SCAN": -0.07, "TASK": 0.177, "LAK": 0.183}, {"member": "3.12% of the Si sites (1.5×10²¹ cm⁻³)", "note": "It lowers its site's symmetry to the point group 3m. Another site or form lies close, and the other methods might prefer it. In HSE06, r²SCAN, TASK and LAK it has a moment. In HSE06, r²SCAN, TASK and LAK other states lie between the host's edges, so the cell's own gap is narrower.", "HSE06": 0.62, "r²SCAN": 0.26, "TASK": 0.482, "LAK": 0.547}], "agreement": {"margin": 0.01, "all methods": {"on_each_member's_sign": {"agree": 4, "disagree": 1}, "on_each_pair's_order": {"agree": 10, "disagree": 0}}, "TASK against r²SCAN": {"on_each_member's_sign": {"agree": 4, "disagree": 1}, "on_each_pair's_order": {"agree": 10, "disagree": 0}, "mean_difference": 0.224, "mean_absolute_difference_as_percent_of_the_mean_size": 67.4, "mean_absolute_difference_in_changes_between_members_as_percent_of_their_mean_size": 5.4}, "LAK against r²SCAN": {"on_each_member's_sign": {"agree": 4, "disagree": 1}, "on_each_pair's_order": {"agree": 10, "disagree": 0}, "mean_difference": 0.3, "mean_absolute_difference_as_percent_of_the_mean_size": 90.3, "mean_absolute_difference_in_changes_between_members_as_percent_of_their_mean_size": 14.3}, "HSE06 against r²SCAN": {"on_each_member's_sign": {"agree": 2, "disagree": 1}, "on_each_pair's_order": {"agree": 3, "disagree": 0}, "mean_difference": 0.33, "mean_absolute_difference_as_percent_of_the_mean_size": 146.9, "mean_absolute_difference_in_changes_between_members_as_percent_of_their_mean_size": 15.7}}}, {"quantity": "the change in the gap between the host's band edges, at the undoped lattice, in eV", "methods_and_checks": ["Plane-wave PAW calculations in VASP 6.6.1 (our patched build) of ordered supercells with the undoped lattice, on r²SCAN's structures (with rVV10 in a layered host), with no spin–orbit coupling. Our own script unfolds their bands onto the host's. None of these functionals has the carriers' dynamical screening, which narrows a real doped crystal's gap, and only the hybrid has part of their exchange. The gap's narrowing by carriers missed our check: for Si in β-Ga₂O₃ and Zn in GaAs, HSE06 gave only about 12% of that inferred from measurements, and the meta-GGAs about 5%. For 11 isovalent dopants in tetrahedral hosts and In₂O₃, HSE06's change of gap, with the lattice free, always had the measured sign, and a median error of 0.02 eV, or 18% (15 to 34% in the meta-GGAs). It missed our check on the differences between one host's dopants. The array's shape matters. For 147 dopants in two shapes of cell, scaled to one concentration, r²SCAN's change of gap differed by a median of 0.012 eV (28% of it), and for one in ten by over 0.04 eV, or more than its own size. The edges are the host's own, at Γ and at 0.83 of the way from Γ to X, and each is the mean of any states that the dopant splits, at one k-point of the cell. Its own states, a split-off one or another valley may lie further into the gap."], "members": [{"member": "0.463% of the Si sites (2.3×10²⁰ cm⁻³)", "note": "It lowers its site's symmetry to the point group 3m. Another site or form lies close, and the other methods might prefer it. In r²SCAN, TASK and LAK it has a moment. In r²SCAN, TASK and LAK other states lie between the host's edges, so the cell's own gap is narrower.", "r²SCAN": 0.006, "TASK": 0.004, "LAK": 0.001}, {"member": "0.781% of the Si sites (3.9×10²⁰ cm⁻³)", "note": "It lowers its site's symmetry to the point group 3m. Another site or form lies close, and the other methods might prefer it. In r²SCAN, TASK and LAK it has a moment. In TASK a band edge isn't well defined. In r²SCAN and LAK other states lie between the host's edges, so the cell's own gap is narrower.", "r²SCAN": -0.027, "LAK": -0.037}, {"member": "1.56% of the Si sites (7.7×10²⁰ cm⁻³)", "note": "It lowers its site's symmetry to the point group 3m. Another site or form lies close, and the other methods might prefer it. In HSE06, r²SCAN, TASK and LAK it has a moment. In TASK a band edge isn't well defined. In HSE06, r²SCAN and LAK other states lie between the host's edges, so the cell's own gap is narrower.", "HSE06": -0.02, "r²SCAN": -0.02, "LAK": -0.04}, {"member": "1.85% of the Si sites (9.2×10²⁰ cm⁻³)", "note": "It lowers its site's symmetry to the point group 3m. Another site or form lies close, and the other methods might prefer it. In HSE06, r²SCAN, TASK and LAK it has a moment. In HSE06, r²SCAN, TASK and LAK other states lie between the host's edges, so the cell's own gap is narrower.", "HSE06": 0.035, "r²SCAN": 0.042, "TASK": 0.042, "LAK": 0.014}, {"member": "3.12% of the Si sites (1.5×10²¹ cm⁻³)", "note": "It lowers its site's symmetry to the point group 3m. Another site or form lies close, and the other methods might prefer it. In HSE06, r²SCAN, TASK and LAK it has a moment. In HSE06, r²SCAN, TASK and LAK other states lie between the host's edges, so the cell's own gap is narrower.", "HSE06": 0.051, "r²SCAN": 0.064, "TASK": 0.05, "LAK": 0.03}], "agreement": {"margin": 0.01, "all methods": {"on_each_member's_sign": {"agree": 4, "disagree": 0, "too_close_to_tell": 1}, "on_each_pair's_order": {"agree": 8, "disagree": 0, "too_close_to_tell": 2}}, "LAK against r²SCAN": {"on_each_member's_sign": {"agree": 4, "disagree": 0, "too_close_to_tell": 1}, "on_each_pair's_order": {"agree": 9, "disagree": 0, "too_close_to_tell": 1}, "mean_difference": -0.0194, "mean_absolute_difference_as_percent_of_the_mean_size": 61.0, "mean_absolute_difference_in_changes_between_members_as_percent_of_their_mean_size": 31.1}, "TASK against r²SCAN": {"on_each_member's_sign": {"agree": 2, "disagree": 0, "too_close_to_tell": 1}, "on_each_pair's_order": {"agree": 2, "disagree": 0, "too_close_to_tell": 1}, "mean_difference": -0.00533, "mean_absolute_difference_as_percent_of_the_mean_size": 14.3, "mean_absolute_difference_in_changes_between_members_as_percent_of_their_mean_size": 24.1}, "HSE06 against r²SCAN": {"on_each_member's_sign": {"agree": 3, "disagree": 0}, "on_each_pair's_order": {"agree": 3, "disagree": 0}, "mean_difference": -0.00667, "mean_absolute_difference_as_percent_of_the_mean_size": 15.9, "mean_absolute_difference_in_changes_between_members_as_percent_of_their_mean_size": 15.5}}}, {"quantity": "the change in the gap once the lattice is free, in eV", "methods_and_checks": ["Plane-wave PAW calculations in VASP 6.6.1 (our patched build) of ordered supercells with the undoped lattice, on r²SCAN's structures (with rVV10 in a layered host), with no spin–orbit coupling. Our own script unfolds their bands onto the host's. None of these functionals has the carriers' dynamical screening, which narrows a real doped crystal's gap, and only the hybrid has part of their exchange. The gap's narrowing by carriers missed our check: for Si in β-Ga₂O₃ and Zn in GaAs, HSE06 gave only about 12% of that inferred from measurements, and the meta-GGAs about 5%. For 11 isovalent dopants in tetrahedral hosts and In₂O₃, HSE06's change of gap, with the lattice free, always had the measured sign, and a median error of 0.02 eV, or 18% (15 to 34% in the meta-GGAs). It missed our check on the differences between one host's dopants. The array's shape matters. For 147 dopants in two shapes of cell, scaled to one concentration, r²SCAN's change of gap differed by a median of 0.012 eV (28% of it), and for one in ten by over 0.04 eV, or more than its own size. The edges are the host's own, at Γ and at 0.83 of the way from Γ to X, and each is the mean of any states that the dopant splits, at one k-point of the cell. Its own states, a split-off one or another valley may lie further into the gap. To that is added the undoped host's change of gap, in r²SCAN, under the strain that would free the doped cell."], "members": [{"member": "0.463% of the Si sites (2.3×10²⁰ cm⁻³)", "note": "It lowers its site's symmetry to the point group 3m. Another site or form lies close, and the other methods might prefer it. In r²SCAN, TASK and LAK it has a moment. In r²SCAN, TASK and LAK other states lie between the host's edges, so the cell's own gap is narrower.", "r²SCAN": -0.001, "TASK": -0.003, "LAK": -0.006}, {"member": "0.781% of the Si sites (3.9×10²⁰ cm⁻³)", "note": "It lowers its site's symmetry to the point group 3m. Another site or form lies close, and the other methods might prefer it. In r²SCAN, TASK and LAK it has a moment. In TASK a band edge isn't well defined. In r²SCAN and LAK other states lie between the host's edges, so the cell's own gap is narrower.", "r²SCAN": -0.039, "LAK": -0.048}, {"member": "1.56% of the Si sites (7.7×10²⁰ cm⁻³)", "note": "It lowers its site's symmetry to the point group 3m. Another site or form lies close, and the other methods might prefer it. In HSE06, r²SCAN, TASK and LAK it has a moment. In TASK a band edge isn't well defined. In HSE06, r²SCAN and LAK other states lie between the host's edges, so the cell's own gap is narrower.", "HSE06": -0.044, "r²SCAN": -0.043, "LAK": -0.064}, {"member": "1.85% of the Si sites (9.2×10²⁰ cm⁻³)", "note": "It lowers its site's symmetry to the point group 3m. Another site or form lies close, and the other methods might prefer it. In HSE06, r²SCAN, TASK and LAK it has a moment. In HSE06, r²SCAN, TASK and LAK other states lie between the host's edges, so the cell's own gap is narrower.", "HSE06": 0.009, "r²SCAN": 0.016, "TASK": 0.015, "LAK": -0.012}, {"member": "3.12% of the Si sites (1.5×10²¹ cm⁻³)", "note": "It lowers its site's symmetry to the point group 3m. Another site or form lies close, and the other methods might prefer it. In HSE06, r²SCAN, TASK and LAK it has a moment. In HSE06, r²SCAN, TASK and LAK other states lie between the host's edges, so the cell's own gap is narrower.", "HSE06": 0.004, "r²SCAN": 0.017, "TASK": 0.003, "LAK": -0.018}], "agreement": {"margin": 0.01, "all methods": {"on_each_member's_sign": {"agree": 2, "disagree": 2, "too_close_to_tell": 1}, "on_each_pair's_order": {"agree": 6, "disagree": 1, "too_close_to_tell": 3}}, "LAK against r²SCAN": {"on_each_member's_sign": {"agree": 2, "disagree": 2, "too_close_to_tell": 1}, "on_each_pair's_order": {"agree": 6, "disagree": 1, "too_close_to_tell": 3}, "mean_difference": -0.0196, "mean_absolute_difference_as_percent_of_the_mean_size": 84.5, "mean_absolute_difference_in_changes_between_members_as_percent_of_their_mean_size": 45.1}, "TASK against r²SCAN": {"on_each_member's_sign": {"agree": 1, "disagree": 0, "too_close_to_tell": 2}, "on_each_pair's_order": {"agree": 1, "disagree": 0, "too_close_to_tell": 2}, "mean_difference": -0.00567, "mean_absolute_difference_as_percent_of_the_mean_size": 50.0, "mean_absolute_difference_in_changes_between_members_as_percent_of_their_mean_size": 72.2}, "HSE06 against r²SCAN": {"on_each_member's_sign": {"agree": 1, "disagree": 0, "too_close_to_tell": 2}, "on_each_pair's_order": {"agree": 2, "disagree": 0, "too_close_to_tell": 1}, "mean_difference": -0.007, "mean_absolute_difference_as_percent_of_the_mean_size": 27.6, "mean_absolute_difference_in_changes_between_members_as_percent_of_their_mean_size": 20.0}}}, {"quantity": "the lattice's mean linear strain over the dopants' density, in Å³", "methods_and_checks": ["r²SCAN in VASP 6.6.1 (our patched build): the stress of an ordered supercell, relaxed at the undoped lattice, over the host's stiffness. Against measured lattices, for 17 dopants in Si, Ge, diamond, GaAs, GaSb and two oxides, the median error in the strain over the dopants' density was 0.25 Å³, or 9%, with every sign right, which passed our check. In those oxides, Nb's in SrTiO₃ was 1% too large, and Sn's in In₂O₃ 37% too small. It has no layered host."], "members": [{"member": "0.463% of the Si sites (2.3×10²⁰ cm⁻³)", "note": "It lowers its site's symmetry to the point group 3m. Another site or form lies close, and the other methods might prefer it. In r²SCAN, TASK and LAK it has a moment. In r²SCAN, TASK and LAK other states lie between the host's edges, so the cell's own gap is narrower.", "r²SCAN": -6.13}, {"member": "0.781% of the Si sites (3.9×10²⁰ cm⁻³)", "note": "It lowers its site's symmetry to the point group 3m. Another site or form lies close, and the other methods might prefer it. In r²SCAN, TASK and LAK it has a moment. In TASK a band edge isn't well defined. In r²SCAN and LAK other states lie between the host's edges, so the cell's own gap is narrower.", "r²SCAN": -5.91}, {"member": "1.56% of the Si sites (7.7×10²⁰ cm⁻³)", "note": "It lowers its site's symmetry to the point group 3m. Another site or form lies close, and the other methods might prefer it. In HSE06, r²SCAN, TASK and LAK it has a moment. In TASK a band edge isn't well defined. In HSE06, r²SCAN and LAK other states lie between the host's edges, so the cell's own gap is narrower.", "r²SCAN": -5.9}, {"member": "1.85% of the Si sites (9.2×10²⁰ cm⁻³)", "note": "It lowers its site's symmetry to the point group 3m. Another site or form lies close, and the other methods might prefer it. In HSE06, r²SCAN, TASK and LAK it has a moment. In HSE06, r²SCAN, TASK and LAK other states lie between the host's edges, so the cell's own gap is narrower.", "r²SCAN": -5.62}, {"member": "3.12% of the Si sites (1.5×10²¹ cm⁻³)", "note": "It lowers its site's symmetry to the point group 3m. Another site or form lies close, and the other methods might prefer it. In HSE06, r²SCAN, TASK and LAK it has a moment. In HSE06, r²SCAN, TASK and LAK other states lie between the host's edges, so the cell's own gap is narrower.", "r²SCAN": -6.05}]}]}